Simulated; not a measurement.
{"formula": "Cd(HF2)2", "space_group": "Fddd", "property": "band gap", "method": {"name": "HSE06, without phonons or spin–orbit coupling, but for the values that name the coupling", "program": "dft"}, "notes": ["HSE06's band edges were sought on its k-mesh, at points where the ground state's bands lie at or near their edges, and where its own levels pointed to a narrower gap. So a place that symmetry doesn't fix is usually taken from those bands, and is only rough.", "Coordinates of k are in the reciprocal axes of the conventional cell."], "structure": {"origin_choice": 2, "cell": {"a": 5.516, "b": 9.991, "c": 10.383}, "sites": [["Cd", "8a", 0.125, 0.125, 0.125], ["H", "16g", 0.125, 0.125, 0.5049], ["F", "32h", 0.0361, 0.3041, 0.9924]], "relaxed_in": "r²SCAN", "starting_structure": "a calculated one, made by putting other elements into a structure from the Materials Project or the Crystallography Open Database and relaxing it with the learned potential PET-OMat"}, "values": {"band_gap_eV": 7.14, "gap_type": "indirect", "valence_top_at": "near k = (0, 0, 0.82)", "conduction_bottom_at": "Γ", "least_direct_gap_eV": 7.24, "least_direct_gap_at": "Γ", "band_gap_with_spin_orbit_eV": 7.13}, "ground_state": {"method": "r²SCAN", "program": "dft", "energy_above_hull_meV_per_atom": 0, "band_gap_eV": 5.67, "magnetic_order": "none"}, "notes_on_the_results": {"notes": ["The gap with spin–orbit coupling is HSE06's, less the 0.01 eV that the coupling takes from the gap in r²SCAN on this structure."], "on_the_method": {"known_error": "In our tests on 19 halides to which it gave over 6 eV, HSE06 was 2 eV narrower than the measured gap on average."}}, "run_times": {"this_property": ["HSE06 single point with band energies (14 atoms, 45 k-points, bands at 7 k-points): 12 s on 16 vCPUs (AMD EPYC).", "r²SCAN+SOC single point with band energies (14 atoms, 4×4×4 k-mesh, with a search for the band edges over many further k-points): 5 s on 16 vCPUs (AMD EPYC).", "Together these used 4.5 vCPU-minutes.", "Of these, the runs added for a study of the band edges with spin–orbit coupling (methods run: r²SCAN+SOC) used 80 vCPU-seconds.", "A calculation may also rest on runs that weren't added for it."]}}